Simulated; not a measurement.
{"formula": "Ba2SnS4", "space_group": "P2_1/c", "property": "electronic permittivity and Born charges", "method": {"name": "HSE06 perturbation theory, with the ions held, on the structure from r²SCAN+rVV10", "program": "dft", "known_error": "In our tests of HSE06 on 19 crystals without moments, the electronic permittivity was typically 2% from the measured one, and at worst 35% too low."}, "notes": ["Those differ slightly, which adds to the error of any difference between the runs, and can by itself fail a check.", "The indices and the reflectance, at normal incidence, hold well below the gap and above the vibrations, and the polarisability is by Clausius and Mossotti's relation. A single permittivity is a mean over directions, and the single index and the reflectance follow from the mean electronic permittivity. The principal indices are listed lowest first, and the birefringence is their spread.", "Tensors have x along a and y in the plane of a and b, and a Born tensor is that of the atom at its site's listed position, with a row for each direction of the field. An element's sites are numbered in the structure's order.", "The structure's stability wasn't tested in HSE06.", "The values leave out spin–orbit coupling.", "The remaining notes are on the crystal's structure and ground state.", "The gap in r²SCAN+rVV10 is typically 20 to 30% too narrow, by our tests."], "caution": "Some of these results are doubtful; see the notes after them.", "values": {"electronic_permittivity": 4.8, "refractive_index": 2.19, "principal_refractive_indices": [2.172, 2.185, 2.213], "birefringence": 0.042, "reflectance_below_the_gap": 0.139, "electronic_polarisability_Å3_per_formula_unit": 26.8, "electronic_permittivity_tensor": [[4.72, 0, -0.03], [0, 4.78, 0], [-0.03, 0, 4.89]], "born_charges_e": [{"site": "Ba1", "mean": 2.72, "tensor": [[2.99, -0.03, 0.15], [-0.36, 2.48, -0.23], [0.24, -0.19, 2.68]]}, {"site": "Ba2", "mean": 2.75, "tensor": [[2.43, 0.45, -0.27], [0.13, 2.94, -0.04], [-0.36, -0.24, 2.88]]}, {"site": "Sn", "mean": 2.81, "tensor": [[2.72, -0.06, 0.04], [0.07, 2.79, -0.04], [-0.06, 0.06, 2.91]]}, {"site": "S1", "mean": -1.98, "tensor": [[-1.9, -0.17, -0.15], [-0.16, -2.08, -0.28], [-0.12, -0.19, -1.97]]}, {"site": "S2", "mean": -2.03, "tensor": [[-1.8, -0.01, 0.02], [0.2, -2.35, -0.2], [0.16, -0.18, -1.95]]}, {"site": "S3", "mean": -2.16, "tensor": [[-2.0, 0.27, 0.42], [0.2, -2.03, -0.52], [0.35, -0.3, -2.46]]}, {"site": "S4", "mean": -2.09, "tensor": [[-2.45, -0.2, -0.21], [-0.15, -1.75, -0.02], [-0.22, -0.16, -2.08]]}]}, "structure": {"cell": {"a": 8.543, "b": 8.488, "c": 11.998, "beta": 112.59}, "sites": [["Ba", "4e", 0.0434, 0.2018, 0.3519], ["Ba", "4e", 0.4289, 0.1264, 0.1653], ["Sn", "4e", 0.2991, 0.6871, 0.9901], ["S", "4e", 0.0885, 0.6142, 0.4422], ["S", "4e", 0.2425, 0.0167, 0.6089], ["S", "4e", 0.2711, 0.5979, 0.7944], ["S", "4e", 0.4291, 0.1931, 0.9026]], "relaxed_in": "r²SCAN+rVV10", "starting_structure": "a calculated one from the Materials Project"}, "ground_state": {"method": "r²SCAN+rVV10", "program": "dft", "energy_above_hull_meV_per_atom": 0, "magnetic_order": "none"}, "notes_on_the_results": {"notes": ["The field's k-mesh was a little too coarse. So HSE06's response is corrected by two thirds of the change that r²SCAN shows from that mesh to a converged one, since HSE06's electronic permittivity changed by about that share in our tests. Uncorrected, the mean electronic permittivity is 4.74."]}, "run_times": {"this_property": ["HSE06 single point (28 atoms, 8 k-points): 34 s on 16 vCPUs (AMD EPYC).", "HSE06 DFPT permittivity and Born charges with their ground state (28 atoms, 8 k-points): 28 min on 32 vCPUs (AMD EPYC).", "r²SCAN DFPT permittivity and Born charges with their ground state (28 atoms, 8 k-points): 3.1 min on 16 vCPUs (AMD EPYC).", "r²SCAN DFPT permittivity and Born charges with their ground state (28 atoms, 24 k-points, further k-points of its own for the field's response): 51 s on 16 vCPUs (AMD EPYC).", "Together these used 16 vCPU-hours."]}}